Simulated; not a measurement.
{"formula": "Fe2BP3O12", "space_group": "P6_3/m", "property": "Raman spectrum", "method": {"name": "harmonic modes at Γ, from force constants by displacements in r²SCAN+U, and Raman tensors by perturbation theory in PBEsol, with Placzek's formula for a powder's areas at 532 nm and 300 K, off resonance", "program": "The DFT code, with our own scripts for the modes, their symmetries and their areas", "known_error": "In our tests on 11 magnets with a gap, ten of them with a U, half of 62 measured Raman lines were met within 1.2%, and nine in ten within 3.8%."}, "notes": ["Strongest means of largest area. Widths aren't calculated, and a narrow line may stand taller.", "At third order the DFT code takes a magnet only in a GGA without a U, whose gap is usually far too narrow, and the response may then be several times too large. So the lines' areas, the permittivity and any longitudinal frequency are unsettled, and nothing that rests on them counts as a value.", "Only a few kinds of bond are examined in naming a mode's motion, so it may also stretch others.", "Scattering by magnons is left out.", "The remaining notes are on the crystal's structure and ground state.", "In our tests on oxides, the gap in r²SCAN with a U missed measured ones by 0.5 eV on average, and was about as often too wide as too narrow.", "r²SCAN+U can choose the wrong magnetic order, or give one to a crystal that really has none."], "caution": "Some of these results are doubtful; see the notes after them.", "values": {"lines_allowed_by_symmetry": 28, "strongest_line_cm-1": null, "strongest_line_percent_of_area": null, "strongest_line_efficiency_1e-9_per_cm_per_sr": null, "total_efficiency_1e-9_per_cm_per_sr": null, "lines": [{"frequency_cm-1": 104, "symmetry": "E1g", "area_percent_of_strongest": null, "kinetic_energy_and_motion": "O 57%, Fe 35%"}, {"frequency_cm-1": 133, "symmetry": "E1g", "area_percent_of_strongest": null, "kinetic_energy_and_motion": "O 75%"}, {"frequency_cm-1": 143, "symmetry": "E2g", "area_percent_of_strongest": null, "kinetic_energy_and_motion": "O 52%, P 22%, Fe 22%; shifts BP₃O₁₂ groups"}, {"frequency_cm-1": 188, "symmetry": "Ag", "area_percent_of_strongest": null, "kinetic_energy_and_motion": "O 59%, P 25%, Fe 16%; turns BP₃O₁₂ groups"}, {"frequency_cm-1": 202, "symmetry": "E2g", "area_percent_of_strongest": null, "kinetic_energy_and_motion": "O 60%, Fe 20%, P 20%"}, {"frequency_cm-1": 210, "symmetry": "E1g", "area_percent_of_strongest": null, "kinetic_energy_and_motion": "O 88%; bends BP₃O₁₂ groups"}, {"frequency_cm-1": 229, "symmetry": "Ag", "area_percent_of_strongest": null, "kinetic_energy_and_motion": "O 60%, Fe 27%; bends BP₃O₁₂ groups"}, {"frequency_cm-1": 248, "symmetry": "E2g", "area_percent_of_strongest": null, "kinetic_energy_and_motion": "O 58%, Fe 25%; bends BP₃O₁₂ groups"}, {"frequency_cm-1": 253, "symmetry": "E1g", "area_percent_of_strongest": null, "kinetic_energy_and_motion": "O 57%, Fe 43%"}, {"frequency_cm-1": 305, "symmetry": "Ag", "area_percent_of_strongest": null, "kinetic_energy_and_motion": "O 51%, Fe 33%, P 16%; bends BP₃O₁₂ groups"}, {"frequency_cm-1": 351, "symmetry": "Ag", "area_percent_of_strongest": null, "kinetic_energy_and_motion": "O 80%, Fe 16%; bends BP₃O₁₂ groups"}, {"frequency_cm-1": 391, "symmetry": "E2g", "area_percent_of_strongest": null, "kinetic_energy_and_motion": "O 73%, Fe 22%; bends BP₃O₁₂ groups"}, {"frequency_cm-1": 430, "symmetry": "E2g", "area_percent_of_strongest": null, "kinetic_energy_and_motion": "O 88%; bends BP₃O₁₂ groups"}, {"frequency_cm-1": 448, "symmetry": "E1g", "area_percent_of_strongest": null, "kinetic_energy_and_motion": "O 95%; bends BP₃O₁₂ groups"}, {"frequency_cm-1": 461, "symmetry": "Ag", "area_percent_of_strongest": null, "kinetic_energy_and_motion": "O 91%; bends BP₃O₁₂ groups"}, {"frequency_cm-1": 523, "symmetry": "E2g", "area_percent_of_strongest": null, "kinetic_energy_and_motion": "O 61%, P 25%; bends BP₃O₁₂ groups"}, {"frequency_cm-1": 578, "symmetry": "Ag", "area_percent_of_strongest": null, "kinetic_energy_and_motion": "O 66%, P 27%; bends BP₃O₁₂ groups"}, {"frequency_cm-1": 580, "symmetry": "E2g", "area_percent_of_strongest": null, "kinetic_energy_and_motion": "O 67%, P 30%; bends BP₃O₁₂ groups"}, {"frequency_cm-1": 596, "symmetry": "E1g", "area_percent_of_strongest": null, "kinetic_energy_and_motion": "O 68%, P 27%; bends BP₃O₁₂ groups"}, {"frequency_cm-1": 671, "symmetry": "Ag", "area_percent_of_strongest": null, "kinetic_energy_and_motion": "O 52%, P 47%; stretches P–O"}, {"frequency_cm-1": 889, "symmetry": "E2g", "area_percent_of_strongest": null, "kinetic_energy_and_motion": "O 60%, P 27%; stretches P–O"}, {"frequency_cm-1": 976, "symmetry": "E2g", "area_percent_of_strongest": null, "kinetic_energy_and_motion": "O 78%, P 21%; stretches P–O"}, {"frequency_cm-1": 1049, "symmetry": "Ag", "area_percent_of_strongest": null, "kinetic_energy_and_motion": "O 67%, P 32%; stretches P–O antisymmetrically"}, {"frequency_cm-1": 1054, "symmetry": "E2g", "area_percent_of_strongest": null, "kinetic_energy_and_motion": "O 69%, P 30%; stretches P–O"}, {"frequency_cm-1": 1081, "symmetry": "Ag", "area_percent_of_strongest": null, "kinetic_energy_and_motion": "O 88%; stretches P–O"}, {"frequency_cm-1": 1094, "symmetry": "E1g", "area_percent_of_strongest": null, "kinetic_energy_and_motion": "O 60%, P 40%; stretches P–O antisymmetrically"}, {"frequency_cm-1": 1205, "symmetry": "Ag", "area_percent_of_strongest": null, "kinetic_energy_and_motion": "O 85%, P 15%; stretches B–O symmetrically"}, {"frequency_cm-1": 1384, "symmetry": "E2g", "area_percent_of_strongest": null, "kinetic_energy_and_motion": "B 64%, O 35%; stretches B–O antisymmetrically"}], "optical_modes_by_where_symmetry_allows_them": {"Raman": "10Ag + 7E1g + 11E2g", "infrared": "7Au + 10E1u", "neither Raman nor infrared": "8Bg + 10Bu + 7E2u"}, "mean_electronic_permittivity_in_PBEsol": null}, "structure": {"cell": {"a": 8.037, "c": 7.44}, "sites": [["Fe", "4f", "1/3", "2/3", 0.0485], ["B", "2a", 0, 0, 0.25], ["P", "6h", 0.3601, 0.0452, 0.25], ["O", "6h", 0.0577, 0.1903, 0.25], ["O", "6h", 0.1251, 0.5219, 0.25], ["O", "12i", 0.1629, 0.7298, 0.5798]], "relaxed_in": "r²SCAN+U (U = 2.5 eV on Fe)", "starting_structure": "a measured one from the Crystallography Open Database"}, "ground_state": {"method": "r²SCAN+U", "program": "dft", "energy_above_hull_meV_per_atom": 0, "magnetic_order": "antiferromagnetic"}, "notes_on_the_results": {"notes": ["By the unsettled areas, the line of largest area, at 210 cm⁻¹ and of symmetry E1g, has an efficiency of 1745 × 10⁻⁹ per cm and steradian, and 34% of the area of all the lines. Together, they have 5091 × 10⁻⁹ per cm and steradian.", "For the three strongest lines by the unsettled areas, the sites with at least 15% of the kinetic energy are: O3 (56%) and O2 (28%) in the E1g line at 210 cm⁻¹; O3 (60%) and P (40%) in the E1g line at 1094 cm⁻¹; O2 (46%), O1 (26%) and Fe (16%) in the Ag line at 351 cm⁻¹. An element's sites are numbered in the structure's order.", "With a least direct gap of only 1.27 eV in PBEsol, the Raman strengths are rough, and in our test a gap of 1.2 eV gave ZnO the wrong strongest line. They grow fast as a gap narrows, so any error in the gap shows in them, and a laser of 2.33 eV that is near the real gap, or above it, gives other strengths, by resonance.", "A separate calculation of its harmonic spectrum, by frozen waves, found no imaginary mode at its own wavevectors."]}, "run_times": {"this_property": ["r²SCAN+U finite-difference Γ-point phonons with their ground state (36 atoms, 3×3×3 k-mesh, spin-polarised): 17 min on 16 vCPUs (AMD EPYC).", "PBEsol single point, 2 runs (36 atoms, 3×3×3 k-mesh, spin-polarised): 26 to 27 s each on 4 vCPUs (Intel Xeon).", "PBEsol single point (36 atoms, 5×5×5 k-mesh, spin-polarised): 25 s on 16 vCPUs (Intel Xeon).", "PBEsol DFPT Raman tensors and χ⁽²⁾ with their ground state (36 atoms, 3×3×3 k-mesh, 4×4×4 k-mesh for the field's response in a reduced basis, spin-polarised): 85 min on 16 vCPUs (Intel Xeon).", "PBEsol single point with band energies, 2 runs (36 atoms, 5×5×5 k-mesh, spin-polarised): 17 s (bands at 40 k-points) and 22 s (bands at 52 k-points) on 16 vCPUs (AMD EPYC).", "Together these used 27 vCPU-hours."]}}